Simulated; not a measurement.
{"formula": "Sr3YSn6", "space_group": "R-3c", "property": "Bader charges", "method": {"name": "r²SCAN, with Bader's analysis of the density", "program": "our DFT code", "known_error": "In our tests on over 100 crystals, our DFT code's and VASP's mean charges of an element differed by 0.01 e in the median, and by about 0.3 e at most, in perchlorates, where our DFT code's match a calculation with all the electrons."}, "notes": ["A Bader charge is not an oxidation state: in a salt it's usually smaller, and in an alloy it also counts how the atoms share the space.", "Our own script averages the atoms' charges, and gives any maximum of the density on a bond between two like atoms of a non-metal or metalloid to those atoms.", "Electrons between the atoms, as in an electride, count as an atom's unless the density has a maximum there.", "The values leave out spin–orbit coupling."], "values": {"mean_charges_e": {"Sr": 1.35, "Y": 1.56, "Sn": -0.93}, "mean_basin_volumes_Å3": {"Sr": 20.7, "Y": 18.8, "Sn": 39.1}}, "structure": {"cell": {"a": 13.051, "c": 12.844}, "sites": [["Sr", "18e", 0.4335, 0, 0.25], ["Y", "6b", 0, 0, 0], ["Sn", "36f", 0.0655, 0.2138, 0.3449]], "relaxed_in": "r²SCAN", "starting_structure": "a calculated one from the Alexandria database"}, "ground_state": {"method": "r²SCAN", "program": "our DFT code", "energy_above_hull_meV_per_atom": 69, "magnetic_order": "none"}, "run_times": {"this_property": ["Our DFT code, r²SCAN single point with Bader charges (20 atoms, 175 k-points): 31 s on 16 vCPUs (Intel Xeon)."]}}